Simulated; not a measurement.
{"formula": "Li2VF6", "space_group": "P4_2/mnm", "property": "Bader charges", "method": {"name": "r²SCAN+U (U = 1 eV on V), with Bader's analysis of the density", "program": "our DFT code", "known_error": "In our tests on over 100 crystals, our DFT code's and VASP's mean charges of an element differed by 0.01 e in the median, and by about 0.3 e at most, in perchlorates, where our DFT code's match a calculation with all the electrons."}, "notes": ["A Bader charge is not an oxidation state: in a salt it's usually smaller, and in an alloy it also counts how the atoms share the space.", "Our own script averages the atoms' charges, and gives any maximum of the density on a bond between two like atoms of a non-metal or metalloid to those atoms.", "The remaining notes are on the crystal's structure and ground state.", "In our tests on five chlorides and bromides, the gap in r²SCAN with a U was up to 1.5 eV too narrow. We have tested no fluoride, whose gap may be several eV too narrow.", "r²SCAN+U can choose the wrong magnetic order, or give one to a crystal that really has none.", "A U can give moments to a compound with one d electron that really has none, as it does the metal SrVO₃, and VO₂, whose ions really pair."], "caution": "The crystal's structure or ground state is in some doubt; see the notes after the results.", "structure": {"cell": {"a": 4.566, "c": 8.921}, "sites": [["Li", "4e", 0, 0, 0.3321], ["V", "2a", 0, 0, 0], ["F", "4f", 0.2809, 0.2809, 0], ["F", "8j", 0.305, 0.305, 0.3453]], "relaxed_in": "r²SCAN+U (U = 1 eV on V)", "starting_structure": "a calculated one from the Materials Project"}, "values": {"mean_charges_e": {"Li": 0.92, "V": 2.45, "F": -0.72}, "mean_basin_volumes_Å3": {"Li": 2.9, "V": 6.4, "F": 13.4}}, "ground_state": {"method": "r²SCAN+U", "program": "our DFT code", "energy_above_hull_meV_per_atom": 0, "magnetic_order": "ferromagnetic", "kind_of_order_is_decided_in_this_method": false}, "notes_on_the_results": {"notes": ["The remaining notes are on the crystal's structure and ground state.", "The magnetic order is undecided, since the lowest states are too close to rank with confidence."]}, "run_times": {"this_property": ["Our DFT code, r²SCAN+U single point with Bader charges (18 atoms, 192 k-points, spin-polarised): 36 s on 4 vCPUs (AMD EPYC)."]}}